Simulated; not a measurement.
{"formula": "Ni2AgAl3", "space_group": "P4/mmm", "property": "orbital make-up of the electronic states", "method": {"name": "r²SCAN, with Löwdin's projections of the states", "program": "our DFT code", "known_error": "In our tests on 61 crystals, our DFT code and VASP agreed within 0.05 eV on a centre and 1 point on a share nine times in ten, but another choice of orbitals often changes a share by 10 to 60% of itself, and typically moves a centre by 0.1 eV, or by 0.3 for an early metal's d and 0.7 for a metal's p."}, "notes": ["Our DFT code projects the states on free atoms' orbitals, made orthogonal by Löwdin's method, and our own script averages over energy, so counts and shares are approximate.", "A shell's centre is the mean energy of the middle 80% of its filled states, over all its element's atoms, and its marks are the means around their 10% and 90% points. Its count includes its share of the bonds, so a formally empty shell has one too.", "Energies are from the Fermi level, and states are counted down to −12 eV, or −17 for Al 3p. A shell may have gaps between its marks, so its centre is a mean and needn't be a level. Weight in a distant band can pull a mark far out, and the centre too.", "Densities of states are of both spins, and are converged to about 5%, except beside narrow peaks and in dips. Those at the Fermi level are averaged over about 0.1 eV, so beside a steep edge they take in its tail.", "The rest of the states lies in shells that aren't named, such as most elements' outer s, or in no orbital, as between the atoms. Most metals' empty p shells aren't projected on, so their neighbours' counts and shares take in part of that weight."], "values": {"filled_shells": {"Ni 3d": {"electrons_per_atom": 9.0, "centre_eV": -2.47, "lower_mark_eV": -4.1, "upper_mark_eV": -1.1}, "Ag 4d": {"electrons_per_atom": 9.7, "centre_eV": -6.05, "lower_mark_eV": -7.3, "upper_mark_eV": -4.6}, "Al 3p": {"electrons_per_atom": 2.4, "centre_eV": -4.52, "lower_mark_eV": -8.5, "upper_mark_eV": -1.1}}, "states_at_the_fermi_level_per_eV_per_atom": 0.3, "mean_states_per_eV_per_atom_in_ranges_from_the_fermi_level": {"−1.5 to 0 eV": 0.42, "−0.3 to 0 eV": 0.33, "0 to 0.3 eV": 0.28, "0 to 1.5 eV": 0.23}, "shares_at_the_fermi_level_percent": {"Ni 3d": 42, "Al 3p": 39, "Ag 4d": 2, "the rest": 17}, "states_at_the_fermi_level_per_eV_per_atom_of_its_element": {"Ni 3d": 0.38, "Ag 4d": 0.041, "Al 3p": 0.24}}, "structure": {"cell": {"a": 2.875, "c": 9.582}, "sites": [["Ni", "2g", 0, 0, 0.3491], ["Ag", "1a", 0, 0, 0], ["Al", "1d", 0.5, 0.5, 0.5], ["Al", "2h", 0.5, 0.5, 0.2042]], "relaxed_in": "r²SCAN", "starting_structure": "a calculated one from the Alexandria database"}, "ground_state": {"method": "r²SCAN", "program": "our DFT code", "energy_above_hull_meV_per_atom": 73, "magnetic_order": "none"}, "notes_on_the_results": {"notes": ["Within 1.5 eV of the Fermi level the density of states, per eV and atom and averaged over about 0.1 eV, is highest (0.67) at −0.70 eV. It stays above half of that from −1.03 to −0.18 eV. Within 1.5 eV of the Fermi level it is lowest (0.16) at +0.85 eV."]}, "run_times": {"this_property": ["Our DFT code, r²SCAN single point with density of states (6 atoms, 576 k-points, 3,703-point k-mesh for the density of states): 23 s on 4 vCPUs (AMD EPYC)."]}}